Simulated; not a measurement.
{"formula": "NiAl2S4", "space_group": "P4_122", "property": "refractive index and optical absorption", "method": {"name": "r²SCAN by independent particles, moved to HSE06's gap, without excitons, local fields, phonons or spin–orbit coupling", "program": "dft", "known_error": "We have no test on magnets, and in our tests on 54 other crystals with direct gaps over 1.2 eV, it missed the refractive index measured below the gap by 3% on average."}, "notes": ["In a magnet one shift for all transitions is crude, and those within an ion's own shell, which colour many such crystals, are missing.", "HSE06 can open a false gap in a magnetic chalcogenide, pnictide or intermetallic compound of V, Cr, Fe, Co or Ni that is really a metal, or make a real gap far too wide: in one of our tests three times the measured one.", "The onsets share the error of HSE06's gap. In our tests on 44 magnetic insulators of 3d metals, HSE06 missed the measured gap, mostly an edge of absorption, by 0.7 eV on average, and was usually too wide.", "The remaining notes are on the crystal's structure and ground state.", "r²SCAN can choose the wrong magnetic order, or give one to a crystal that really has none."], "caution": "The crystal's structure or ground state is in some doubt; see the notes after the results.", "values": {"refractive_index_at_long_wavelengths": 2.47, "electronic_permittivity": 6.12, "refractive_index_at_589_nm": 2.61, "refractive_index_at_589_nm_by_polarisation": {"across c": 2.63, "along c": 2.57}, "birefringence_at_long_wavelengths": 0.031, "birefringence_at_589_nm": 0.058, "abbe_number": 12, "onset_of_direct_absorption_at_1_per_μm_eV": 2.9, "onset_above_band_gap_eV": 0.22, "onset_of_direct_absorption_at_10_per_μm_eV": 3.18, "direct_absorption_at_589_nm_per_μm": 0, "efficiency_of_an_ideal_solar_cell_0.5_μm_thick_by_direct_absorption_percent": 5.5}, "structure": {"cell": {"a": 7.008, "c": 9.946}, "sites": [["Ni", "4a", 0, 0.2463, 0], ["Al", "4b", 0.5, 0.2421, 0], ["Al", "4c", 0.2505, 0.2505, 0.375], ["S", "8d", 0.0134, 0.2495, 0.7574], ["S", "8d", 0.2509, 0.4825, 0.9919]], "relaxed_in": "r²SCAN", "starting_structure": "a calculated one from the Open Quantum Materials Database"}, "ground_state": {"method": "r²SCAN", "program": "dft", "energy_above_hull_meV_per_atom": 0, "magnetic_order": "antiferromagnetic"}, "notes_on_the_results": {"notes": ["Every transition is moved up by 1.18 eV, which makes the least direct gap 2.82 eV, as in HSE06. The band gap in HSE06 is 2.68 eV, and without phonons nothing is absorbed between the two.", "The transition across r²SCAN's least direct gap is forbidden or nearly so: its Kane energy 2|p|²/m is under 0.01 eV. The first transition at that point whose mean Kane energy is 1 eV or more lies 1.34 eV higher.", "The polarisations' onsets lie close together: their spread, from where one reaches 1 per μm to where all do, is 0.01 eV.", "Up to 10 eV, the mean ε₂, smoothed by 0.1 eV, has peaks of 2.8 at 3.4 eV, 3.9 at 5.1 eV and 10 at 8.8 eV.", "Sunlight (AM1.5G) offers 4.2 mA/cm² above the band gap of 2.68 eV, of which a film 500 nm thick on a mirror, with no reflection at its front, absorbs 2.5 by direct transitions. With only the radiative loss of a perfect absorber with that gap, a film's efficiency would be 5.5%.", "The remaining notes are on the crystal's structure and ground state.", "Without a U, the gap in r²SCAN of a compound with moments on an open d shell can be several times too narrow."]}, "run_times": {"this_property": ["HSE06 single point with band energies (56 atoms, 8 k-points, bands at 5 k-points, spin-polarised): 1.9 min on 32 vCPUs (AMD EPYC).", "r²SCAN single point with independent-particle optics (56 atoms, 48 k-points, 426 bands, k·p interpolation between the k-points, spin-polarised): 3.8 min on 16 vCPUs (AMD EPYC).", "r²SCAN single point with independent-particle optics (56 atoms, 48 k-points, 1 k-point for the optics, 124 empty bands, spin-polarised): 5.0 min on 16 vCPUs (AMD EPYC).", "Together these used 3.4 vCPU-hours."]}}